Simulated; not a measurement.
{"formula": "Zr8C3ON3", "space_group": "R-3m", "property": "electric field gradients and quadrupole couplings", "method": {"name": "r²SCAN", "program": "dft", "known_error": "In our tests on 74 crystals, 83 quadrupole couplings of various elements lay typically 10% from the measured ones, and within 25% four times in five, though small ones can be far off."}, "notes": ["The gradients are for atoms at rest. Vzz is the tensor's principal value of largest size. A coupling is the size of eQVzz/h, for the isotope's tabulated quadrupole moment Q (Stone, IAEA, INDC(NDS)-0833, 2021). A site's number counts its element's sites in the structure's order.", "At Zr1, Zr2, C and O, a coarser mesh of k-points may change the gradient by up to a quarter, or by 0.04 × 10²¹ V/m² where it is small."], "caution": "Some of these results are doubtful; see the notes after them.", "structure": {"cell": {"a": 6.571, "c": 16.005}, "sites": [["Zr", "6c", 0, 0, 0.2491], ["Zr", "18h", 0.166, 0.834, 0.5824], ["C", "9d", 0.5, 0, 0.5], ["O", "3b", 0, 0, 0.5], ["N", "9e", 0.5, 0, 0]], "relaxed_in": "r²SCAN", "starting_structure": "a calculated one from the Alexandria database"}, "values": {"sites": {"Zr1": {"Vzz_1e21_V_per_m2": 0.65, "asymmetry": 0.0, "isotope": "91Zr", "quadrupole_coupling_size_MHz": 2.75, "highest_NQR_line_MHz": 0.825}, "Zr2": {"Vzz_1e21_V_per_m2": 11.0, "asymmetry": 0.1, "isotope": "91Zr", "quadrupole_coupling_size_MHz": 46.7, "highest_NQR_line_MHz": 14.0}, "C": {"Vzz_1e21_V_per_m2": 0.3, "asymmetry": 0.19}, "O": {"Vzz_1e21_V_per_m2": 0.91, "asymmetry": 0.0, "isotope": "17O", "quadrupole_coupling_size_MHz": 0.561, "highest_NQR_line_MHz": 0.168}, "N": {"Vzz_1e21_V_per_m2": 0.44, "asymmetry": 0.23, "Vzz_axis": "at 41° to its shortest bond (to Zr)", "isotope": "14N", "quadrupole_coupling_size_MHz": 0.215, "highest_NQR_line_MHz": 0.174}}}, "ground_state": {"method": "r²SCAN", "program": "dft", "energy_above_hull_meV_per_atom": 86, "magnetic_order": "none"}, "notes_on_the_results": {"notes": ["At N, a coarser mesh of k-points changes the gradient by 12%.", "By Löwdin's projections, N's p orbital along the axis of Vzz holds 1.42 electrons, and the two across it 1.42 each on average. These counts move charge from anions to cations, so they compare only between sites with like neighbours, and to about 0.03 electron. In our tests an imbalance of under 0.2 electron followed the gradient poorly."]}, "run_times": {"this_property": ["r²SCAN single point with electric field gradients (15 atoms, 1,024 k-points): 7 s on 16 vCPUs (AMD EPYC).", "r²SCAN single point with electric field gradients (15 atoms, 432 k-points): 11 s on 4 vCPUs (AMD EPYC).", "r²SCAN single point (15 atoms, 432 k-points): 14 s on 4 vCPUs (AMD EPYC).", "Together these used 3.5 vCPU-minutes."]}}